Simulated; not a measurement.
{"formula": "RbAgAl2I8", "space_group": "P-3", "property": "relaxed structure and formation energy", "method": {"name": "r²SCAN+rVV10", "program": "our DFT code"}, "notes": ["A learned potential took the relaxation's first steps, and DFT finished it. No distortion of lower symmetry was looked for, except any that an order of spins or orbitals brings, so the crystal may be unstable against one.", "The values with spin–orbit coupling rest on a further run, with no atom moved. All the others leave it out. In our tests on six compounds, our DFT code and VASP differed by 0.01 eV per atom on average in the coupling's effect on the formation energy.", "The hull is built from a list of measured and predicted phases of these elements, in the same method. Most of those were relaxed by a learned potential and then loosely by DFT, which in a few left the potential's cell as it was.", "In our tests the cohesive energies of 22 transition metals missed by 0.4 eV per atom on average, and a compound carries its elements' errors in proportion.", "A label such as I1 counts that element's sites, in the structure's order.", "The formation energy is relative to bcc Rb, fcc Ag, fcc Al and solid I₂.", "Our list of phases has no other structure of this formula, so none was compared.", "r²SCAN+rVV10 puts Cu's and Ag's filled d levels too high, so such a compound's gap is typically 1 to 2 eV too narrow, and can close.", "With spin–orbit coupling a gap in r²SCAN+rVV10 is usually too narrow, so it needn't be nearer the real one than the gap without."], "structure": {"cell": {"a": 7.243, "c": 10.349}, "sites": [["Rb", "1a", 0, 0, 0], ["Ag", "1b", 0, 0, 0.5], ["Al", "2d", "1/3", "2/3", 0.2496], ["I", "2d", "1/3", "2/3", 0.0042], ["I", "6g", -0.0038, 0.3322, 0.3251]], "relaxed_in": "r²SCAN+rVV10", "before_relaxation": {"source": "a calculated one from the Alexandria database", "space_group": "P-3", "cell": {"a": 7.475, "c": 10.74}, "sites": [["Rb", "1a", 0, 0, 0], ["Ag", "1b", 0, 0, 0.5], ["Al", "2d", "1/3", "2/3", 0.2517], ["I", "2d", "1/3", "2/3", 0.0136], ["I", "6g", 0.0102, 0.3331, 0.3252]]}}, "values": {"formation_energy_eV_per_atom": -0.863, "energy_above_hull_meV_per_atom": 11, "cohesive_energy_eV_per_atom": 2.79, "band_gap_eV": 3.09, "gap_is_direct": false, "least_direct_gap_eV": 3.17, "density_g_per_cm3": 4.46, "volume_Å3_per_atom": 39.19, "magnetic_order": "none", "formation_energy_with_spin_orbit_eV_per_atom": -0.846, "band_gap_with_spin_orbit_eV": 2.97, "least_direct_gap_with_spin_orbit_eV": 2.97, "dimensions_of_bonding": 3, "is_polar": false, "nearest_neighbours_Å": {"Al–I": 2.54, "Ag–I": 3.02, "Rb–I": 4.14}, "neighbours": {"Rb": "12 I (6 at 4.14 and 6 at 4.18 Å) [RbI₁₂ cuboctahedron]", "Ag": "6 I at 3.02 Å [AgI₆ octahedron]", "Al": "4 I (1 at 2.54 and 3 at 2.55 Å) [AlI₄ tetrahedron]", "I1": "1 Al at 2.54 Å and 3 Rb at 4.18 Å", "I2": "1 Al at 2.55 Å, 1 Ag at 3.02 Å (Al–I–Ag 124°) and 1 Rb at 4.14 Å"}, "lowest_mixture_of_other_formulas": [{"formula": "AgAlI4", "space_group": "I-42m", "share_of_atoms": 0.5, "formation_energy_eV_per_atom": -0.613, "structure_is_from": "our own calculations"}, {"formula": "RbAlI4", "space_group": "P2_1/c", "share_of_atoms": 0.5, "formation_energy_eV_per_atom": -1.135, "structure_is_by_analogy": true}], "energy_above_that_mixture_meV_per_atom": 11}, "notes_on_the_results": {"notes": ["Through its 6 I, Ag shares corners with 6 Al. Through its 4 I, Al shares corners with 3 Ag. That count leaves out Rb.", "No moments survive from a start with parallel spins.", "The band gap is indirect, from M to Γ. The least direct gap lies at Γ."], "on_the_method": {"known_error": "On compounds with a large volume per atom in our tests, it missed measured formation enthalpies by 0.06 eV per atom and volumes by 1.7% on average. Its competing phases and elements may have used any of our builds. Put on one zero, their energies agreed within 0.13 meV per atom in nine of ten, but about one magnetic run in fifty ended in another state."}}, "run_times": {"relaxation_and_ground_state": ["The learned potential PET-MAD, first guess at the structure, which DFT may not use (12 atoms): 13 s on 4 vCPUs (Intel Xeon).", "Our DFT code, r²SCAN+rVV10 single point, 2 runs (12 atoms): 11 s (18 k-points) and 28 s (24 k-points, spin-polarised) on 4 vCPUs (Intel Xeon).", "Our DFT code, r²SCAN+rVV10 relaxation, 2 runs (12 atoms): 11 s (81 k-points, 2 steps) and 13 s (24 k-points, 7 steps) on 16 vCPUs (Intel Xeon).", "Our DFT code, r²SCAN+rVV10 single point with band energies, 2 runs (12 atoms, 24 k-points): 9 s (bands at 49 k-points) and 17 s (bands at 31 k-points) on 16 vCPUs (Intel Xeon).", "Our DFT code, r²SCAN+rVV10+SOC single point with band energies, 2 runs (12 atoms, 18 k-points): 8 s (with a search for the band edges over many further k-points) and 17 s (bands at 9 k-points) on 16 vCPUs (Intel Xeon).", "Together these used 23 vCPU-minutes."]}}